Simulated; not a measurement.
{"formula": "CuScSnSe3", "space_group": "Cmcm", "property": "spin–orbit splittings at the band edges", "method": {"name": "r²SCAN with spin–orbit coupling", "program": "dft", "known_error": "In our tests on 11 semiconductors with no atom heavier than tellurium, r²SCAN's split-off energies were typically 5% under the measured ones (in Carrier and Wei, arXiv:cond-mat/0403409), while its gaps are usually too narrow, and its spin splittings have had only one test against measurement (Sakano et al., arXiv:1205.3005)."}, "notes": ["The bands, and so the gap, were made self-consistent with spin–orbit coupling, with no atom moved.", "The crystal has an inversion, which with time reversal keeps every level twofold, so no band's spins are split.", "Coordinates of k are in the reciprocal axes of the conventional cell.", "The remaining notes are on the crystal's structure and ground state.", "r²SCAN puts Cu's and Ag's filled d levels too high, so such a compound's gap is typically 0.6 to 1.1 eV too narrow, and can close."], "values": {"r²SCAN_gap_without_the_coupling_eV": 0.87, "r²SCAN_gap_with_the_coupling_eV": 0.85, "valence_top_at": "Γ", "conduction_bottom_at": "near k = (0.36, 1, 0)", "valence_spin_splitting_meV": 0, "valence_spin_splitting_coefficient_α_eV_Å": 0, "conduction_spin_splitting_meV": 0, "conduction_spin_splitting_coefficient_α_eV_Å": 0}, "structure": {"cell": {"a": 3.914, "b": 13.302, "c": 10.116}, "sites": [["Cu", "4c", 0, 0.4699, 0.25], ["Sc", "4a", 0, 0, 0], ["Sn", "4c", 0, 0.7604, 0.25], ["Se", "4c", 0, 0.0805, 0.25], ["Se", "8f", 0, 0.3625, 0.0583]], "relaxed_in": "r²SCAN", "starting_structure": "a calculated one from the Open Quantum Materials Database"}, "ground_state": {"method": "r²SCAN", "program": "dft", "energy_above_hull_meV_per_atom": 50, "magnetic_order": "none"}, "notes_on_the_results": {"notes": ["Without the coupling, the valence edge at Γ has three levels within 288 meV. With it, the second pair of levels there lies 163 meV lower than the first, and the third 308 meV lower. The closest fit to one threefold level has a split-off energy of 121 meV. That doesn't count as a value, since the fit misses one of the levels by 14 meV.", "Without the coupling, the conduction edge isn't a threefold level that lies clear of the other bands, so it gets no split-off energy."]}, "run_times": {"this_property": ["r²SCAN+SOC single point with band energies (12 atoms, 81 k-points, with a search for the band edges over many further k-points): 11 s on 16 vCPUs (AMD EPYC)."]}}